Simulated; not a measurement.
{"series": "dissociative adsorption, as the crystal changes (reaction: Zn(C₂H₅)₂(g) → ZnC₂H₅* + C₂H₅*; face: (111)A-2×2; cover of the other sites: none; site: two bonded surface atoms)", "what_changes": "the crystal", "about": "These values are gathered from the members' own records, and the series may have further members that aren't given here. A pair of members is compared in the methods that have both. The methods disagree on it if two put it in opposite orders, each by more than any stated margin, and it's otherwise too close to tell if one is within that margin. Signs are counted likewise. A percentage is null where the mean size is within the margin. Agreement between methods doesn't show that they're right.", "quantities": [{"quantity": "the adsorption energy, in eV", "methods_and_checks": ["Plane-wave PAW DFT on slabs in the DFT code, with no zero-point terms. A learned potential proposed the structures, r²SCAN+rVV10 converged them, and any other method is a single point on those. This sort of step missed our check against measurements. Against 3 measured activation energies of hydrides' and HCl's sticking on Si(001) and Ge(001), with zero-point terms added and the lowest of our mechanisms for each, r²SCAN+rVV10 was off by 0.33 eV on average (98% of their mean size), and too low in each. On the same structures the error was 0.26 eV (77%) in HSE06-D3(BJ), 0.21 eV (62%) in rev-vdW-DF2, 0.19 eV (57%) in RPBE. An apparent activation energy of sticking is only a rough measure of the saddle's energy from the gas. RPBE has no dispersion term, so can put a state that dispersion binds, as it does a large adsorbed molecule, far too high. The methods' agreement is therefore also counted without it."], "members": [{"member": "GaAs, at two bonded surface atoms (bare Ga and bare As)", "r²SCAN+rVV10": -0.64, "HSE06-D3(BJ)": -0.79, "rev-vdW-DF2": -0.49, "RPBE": 0.35, "ωB97M-V": -0.68}, {"member": "InP, at two bonded surface atoms (bare In and bare P)", "r²SCAN+rVV10": -0.77, "HSE06-D3(BJ)": -0.88, "rev-vdW-DF2": -0.56, "RPBE": 0.39, "ωB97M-V": -0.77}], "agreement": {"margin": 0.03, "all methods but RPBE": {"on_each_member's_sign": {"agree": 2, "disagree": 0}, "on_each_pair's_order": {"agree": 1, "disagree": 0}}, "all methods": {"on_each_member's_sign": {"agree": 0, "disagree": 2}, "on_each_pair's_order": {"agree": 0, "disagree": 1}}, "HSE06-D3(BJ) against r²SCAN+rVV10": {"on_each_member's_sign": {"agree": 2, "disagree": 0}, "on_each_pair's_order": {"agree": 1, "disagree": 0}, "mean_difference": -0.13, "mean_absolute_difference_as_percent_of_the_mean_size": 18.4, "mean_absolute_difference_in_changes_between_members_as_percent_of_their_mean_size": 30.8}, "rev-vdW-DF2 against r²SCAN+rVV10": {"on_each_member's_sign": {"agree": 2, "disagree": 0}, "on_each_pair's_order": {"agree": 1, "disagree": 0}, "mean_difference": 0.18, "mean_absolute_difference_as_percent_of_the_mean_size": 25.5, "mean_absolute_difference_in_changes_between_members_as_percent_of_their_mean_size": 46.2}, "ωB97M-V against r²SCAN+rVV10": {"on_each_member's_sign": {"agree": 2, "disagree": 0}, "on_each_pair's_order": {"agree": 1, "disagree": 0}, "mean_difference": -0.02, "mean_absolute_difference_as_percent_of_the_mean_size": 2.8, "mean_absolute_difference_in_changes_between_members_as_percent_of_their_mean_size": 30.8}, "RPBE against r²SCAN+rVV10": {"on_each_member's_sign": {"agree": 0, "disagree": 2}, "on_each_pair's_order": {"agree": 0, "disagree": 1}, "mean_difference": 1.08, "mean_absolute_difference_as_percent_of_the_mean_size": 152.5, "mean_absolute_difference_in_changes_between_members_as_percent_of_their_mean_size": 130.8}}}, {"quantity": "the reaction energy, in eV", "methods_and_checks": ["Plane-wave PAW DFT on slabs in the DFT code, with no zero-point terms. A learned potential proposed the structures, r²SCAN+rVV10 converged them, and any other method is a single point on those. This sort of step missed our check against measurements. Against 3 measured activation energies of hydrides' and HCl's sticking on Si(001) and Ge(001), with zero-point terms added and the lowest of our mechanisms for each, r²SCAN+rVV10 was off by 0.33 eV on average (98% of their mean size), and too low in each. On the same structures the error was 0.26 eV (77%) in HSE06-D3(BJ), 0.21 eV (62%) in rev-vdW-DF2, 0.19 eV (57%) in RPBE. An apparent activation energy of sticking is only a rough measure of the saddle's energy from the gas. RPBE has no dispersion term, so can put a state that dispersion binds, as it does a large adsorbed molecule, far too high. The methods' agreement is therefore also counted without it."], "members": [{"member": "GaAs, at two bonded surface atoms (bare Ga and bare As)", "r²SCAN+rVV10": -2.0, "HSE06-D3(BJ)": -2.19, "rev-vdW-DF2": -1.46, "RPBE": -0.55, "ωB97M-V": -1.9}, {"member": "InP, at two bonded surface atoms (bare In and bare P)", "r²SCAN+rVV10": -2.18, "HSE06-D3(BJ)": -2.36, "rev-vdW-DF2": -1.72, "RPBE": -0.81, "ωB97M-V": -2.04}], "agreement": {"margin": 0.03, "all methods but RPBE": {"on_each_member's_sign": {"agree": 2, "disagree": 0}, "on_each_pair's_order": {"agree": 1, "disagree": 0}}, "all methods": {"on_each_member's_sign": {"agree": 2, "disagree": 0}, "on_each_pair's_order": {"agree": 1, "disagree": 0}}, "HSE06-D3(BJ) against r²SCAN+rVV10": {"on_each_member's_sign": {"agree": 2, "disagree": 0}, "on_each_pair's_order": {"agree": 1, "disagree": 0}, "mean_difference": -0.185, "mean_absolute_difference_as_percent_of_the_mean_size": 8.9, "mean_absolute_difference_in_changes_between_members_as_percent_of_their_mean_size": 5.6}, "rev-vdW-DF2 against r²SCAN+rVV10": {"on_each_member's_sign": {"agree": 2, "disagree": 0}, "on_each_pair's_order": {"agree": 1, "disagree": 0}, "mean_difference": 0.5, "mean_absolute_difference_as_percent_of_the_mean_size": 23.9, "mean_absolute_difference_in_changes_between_members_as_percent_of_their_mean_size": 44.4}, "ωB97M-V against r²SCAN+rVV10": {"on_each_member's_sign": {"agree": 2, "disagree": 0}, "on_each_pair's_order": {"agree": 1, "disagree": 0}, "mean_difference": 0.12, "mean_absolute_difference_as_percent_of_the_mean_size": 5.7, "mean_absolute_difference_in_changes_between_members_as_percent_of_their_mean_size": 22.2}, "RPBE against r²SCAN+rVV10": {"on_each_member's_sign": {"agree": 2, "disagree": 0}, "on_each_pair's_order": {"agree": 1, "disagree": 0}, "mean_difference": 1.41, "mean_absolute_difference_as_percent_of_the_mean_size": 67.5, "mean_absolute_difference_in_changes_between_members_as_percent_of_their_mean_size": 44.4}}}]}